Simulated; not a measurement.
{"material": "Al0.75Sc0.25N with compensating vacancies on 4.17% of the cation sites and compensating vacancies on 4.17% of the N sites, stress-free", "wanted": "its permittivity, stiffness and piezoelectric constants", "series": ["Wurtzites with 2 anion vacancies and 2 cation vacancies, in a cell of 48 formula units, stress-free: the host changes", "Al0.75Sc0.25N with n anion vacancies and n cation vacancies, in a cell of 48 formula units, stress-free: the number n changes"], "method": "Plane-wave PAW DFT in our DFT code, at 0 K, in a neutral periodic cell of 48 formula units, Al34Sc12N46, with a smooth cutoff centred at 570 eV (510 in HSE06). Structures were searched with the learned potential PET-MAD, and relaxed on the forces of r²SCAN+rVV10. The cations are in one fixed quasi-random arrangement. Vacancies and guest anions are on the lowest sites that a search of the stress-free phase found. The cell's a and c are relaxed, and it keeps its hexagonal shape. Values in r²SCAN, PBEsol, LDA and HSE06 are each relaxed again in that functional, on its own lattice. Gaps are between the last filled and the first empty level on four k-points that include Γ, after a search for lower electronic states. Optical permittivities and Born charges are by perturbation theory, on k-points that our DFT code refines. The ions' harmonic response, the stiffness and the Berry phases are by finite differences on the k-point (¼, ¼, ¼), and in HSE06 on those four points.", "definitions": "Permittivities are relative and at fixed strain, stiffnesses are at fixed field, and piezoelectric constants are the proper ones. All are those of one domain, with no part from moving walls, hopping defects or a change of phase. Axis 3 is c, from a cation to the anion that it bonds along c, and the tensors are averaged about it. d33f = e33/C33 and e31f = e31 − e33·C13/C33 are a clamped film's, kt² = e33²/(e33² + ε₀·ε33·C33), and the sound speed is the longitudinal one at open circuit. The effective polar frequency is that at which one vibration with all the Born charges' strength would give the ions' part of the permittivity. The shifts are means along axis 3, for a field or a strain along it, and linearity is tested only there. Coordinations are Hoppe's effective ones.", "known_errors": ["Mean errors of r²SCAN+rVV10 against measurements at room temperature, with marks that were set beforehand: undoped wurtzites' stiffness, 5% on 15 values (mark 10%); undoped wurtzites' piezoelectric constants, 17% on 6 values (mark 20%); undoped wurtzites' static permittivity, 8% on 5 values (mark 15%); AlScN's stiffness, 5% on 14 values (mark 10%) and 8% on 6 changes with doping (mark 50%); AlScN's piezoelectric constants e, 10% on 11 values (mark 20%) and 22% on 2 changes with doping (mark 50%); AlScN's piezoelectric constants d, 13% on 7 values (mark 30%); d33 in wurtzite alloys other than AlScN, 57% on 4 values (mark 30%), which misses; their gain in d33, 37% on 6 changes with doping (mark 50%); AlN alloys' coupling, 36% on 7 values (mark 30%) and 65% on 2 changes with doping (mark 50%), which misses; AlN alloys' sound speed, 6% on 5 values (mark 7%) and 20% on 3 changes with doping (mark 50%); AlN alloys' static permittivity, 19% on 8 values (mark 20%); wurtzites' optical permittivity, 12% on 11 values (mark 10%) and 37% on 5 changes with doping (mark 50%), which misses.", "For AlN and its alloys alone, the sizes were off by these amounts: static permittivity −35 to +15% (9 values); constants e −13 to +24% (14 values); constants d −22 to +28% (9 values); coupling −4 to +94% (7 values); stiffness −16 to +14% (19 values); optical permittivity −6 to −3% (3 values).", "Most alloys' measured values are films' or resonators', and laboratories differ by up to about half, so that error may not all be the method's. Strained films, GaN's piezoelectric constants and hosts other than AlN, GaN and ZnO weren't checked against measurements.", "Against denser k-meshes, in three alloys, the semilocal permittivities, stiffnesses and e33 moved by 0.2% at most, and the shears' e by under 2%.", "In 8 polar cells VASP, along our DFT code's patterns of shifts, differed on average by 12.6% in the ions' part of ε33, 1.2% in e33 and 0.3% in C33.", "In 12 nitride alloys, the standard deviation between two or three quasi-random arrangements was 0 to 8% in e33, 1 to 12% in d33f and 0 to 5% in ε33."], "phases": {"wurtzite": {"static_permittivity_33": {"r²SCAN+rVV10": 14.88, "r²SCAN": 14.69, "PBEsol": 15.47, "LDA": 15.45, "HSE06": 14.39}, "static_permittivity_11": {"r²SCAN+rVV10": 9.11, "r²SCAN": 9.1, "PBEsol": 9.72, "LDA": 9.59, "HSE06": 8.88}, "optical_permittivity_33": {"r²SCAN+rVV10": 4.98, "r²SCAN": 4.94, "PBEsol": 5.45, "LDA": 5.4, "HSE06": 4.71}, "optical_permittivity_11": {"r²SCAN+rVV10": 4.81, "r²SCAN": 4.78, "PBEsol": 5.23, "LDA": 5.19, "HSE06": 4.56}, "e33_C_per_m2": {"r²SCAN+rVV10": 2.82, "r²SCAN": 2.76, "PBEsol": 2.93, "LDA": 3.02, "HSE06": 2.84}, "e31_C_per_m2": {"r²SCAN+rVV10": -0.58, "r²SCAN": -0.56, "PBEsol": -0.58, "LDA": -0.61, "HSE06": -0.55}, "e15_C_per_m2": {"r²SCAN+rVV10": -0.18, "r²SCAN": -0.17, "PBEsol": -0.18, "LDA": -0.19, "HSE06": -0.17}, "d33_pm_per_V": {"r²SCAN+rVV10": 26.2, "r²SCAN": 25.4, "PBEsol": 33.7, "LDA": 33.6, "HSE06": 27.2}, "d31_pm_per_V": {"r²SCAN+rVV10": -8.0, "r²SCAN": -7.7, "PBEsol": -10.3, "LDA": -10.3, "HSE06": -8.2}, "d15_pm_per_V": {"r²SCAN+rVV10": -1.8, "r²SCAN": -1.7, "PBEsol": -2.0, "LDA": -2.0, "HSE06": -1.7}, "d33f_pm_per_V": {"r²SCAN+rVV10": 16.1, "r²SCAN": 15.82, "PBEsol": 19.21, "LDA": 18.86, "HSE06": 16.64}, "e31f_C_per_m2": {"r²SCAN+rVV10": -2.35, "r²SCAN": -2.27, "PBEsol": -2.65, "LDA": -2.77, "HSE06": -2.38}, "thickness_coupling_kt2_percent": {"r²SCAN+rVV10": 25.6, "r²SCAN": 25.1, "PBEsol": 29.1, "LDA": 29.4, "HSE06": 27.0}, "C33_GPa": {"r²SCAN+rVV10": 175, "r²SCAN": 174, "PBEsol": 152, "LDA": 160, "HSE06": 170}, "C11_GPa": {"r²SCAN+rVV10": 289, "r²SCAN": 289, "PBEsol": 272, "LDA": 285, "HSE06": 291}, "C12_GPa": {"r²SCAN+rVV10": 143, "r²SCAN": 139, "PBEsol": 139, "LDA": 148, "HSE06": 141}, "C13_GPa": {"r²SCAN+rVV10": 110, "r²SCAN": 108, "PBEsol": 108, "LDA": 115, "HSE06": 110}, "C44_GPa": {"r²SCAN+rVV10": 98, "r²SCAN": 97, "PBEsol": 91, "LDA": 96, "HSE06": 99}, "sound_speed_along_c_km_per_s": {"r²SCAN+rVV10": 8.54, "r²SCAN": 8.52, "PBEsol": 8.17, "LDA": 8.28, "HSE06": 8.51}, "gap_eV": {"r²SCAN+rVV10": 1.96, "r²SCAN": 2.03, "PBEsol": 1.74, "LDA": 1.73, "HSE06": 2.87}, "lattice_constants_A": {"r²SCAN+rVV10": [3.246, 4.935], "r²SCAN": [3.248, 4.956], "PBEsol": [3.255, 4.92], "LDA": [3.232, 4.862], "HSE06": [3.248, 4.94]}, "what_explains_them_in_r²SCAN+rVV10": {"c_over_a": 1.52, "mean_u": 0.4134, "least_and_most_buckling_of_a_column_A": [-0.03, 0.61], "volume_per_cation_site_A3": 22.52, "density_g_per_cm3": 3.228, "by_element": {"Al": {"coordination": 3.9, "bond_A": 1.895, "bader_charge_e": 2.49, "born_charge_11_33_e": [2.58, 2.65], "shift_against_N_pm_per_MV_per_cm": 0.33, "shift_against_N_pm_per_percent_of_strain": 1.09}, "Sc": {"coordination": 4.0, "bond_A": 2.079, "bader_charge_e": 1.88, "born_charge_11_33_e": [3.0, 3.3], "shift_against_N_pm_per_MV_per_cm": 0.72, "shift_against_N_pm_per_percent_of_strain": 2.88}, "N": {"coordination": 3.7, "bond_A": 1.926, "bader_charge_e": -2.33, "born_charge_11_33_e": [-2.69, -2.82]}}, "largest_shear_stress_that_the_held_shape_leaves_GPa": 0.7, "vacancies'_and_guest_anions'_sites": [{"what": "cation vacancy", "bonded_sites": ["N", "N", "N", "vacancy"], "nearest_vacancy_A": 2.0}, {"what": "cation vacancy", "bonded_sites": ["N", "N", "vacancy", "vacancy"], "nearest_vacancy_A": 2.0}, {"what": "anion vacancy", "bonded_sites": ["Al", "Al", "vacancy", "vacancy"], "nearest_vacancy_A": 2.0}, {"what": "anion vacancy", "bonded_sites": ["Al", "Al", "Sc", "vacancy"], "nearest_vacancy_A": 2.0}], "effective_polar_frequency_11_33_per_cm": [610, 421], "ions'_part_of_the_permittivity_33": {"linear": 9.9, "between fields of ±1 MV/cm": 9.92}, "with_the_ions_clamped": {"e33_C_per_m2": -0.34, "C33_GPa": 349}, "ions'_part_of_e33_C_per_m2": {"linear": 3.16, "between strains of ±0.5%": 3.16}}}}, "changes": {"from": "AlN with Sc on 25% of the cation sites, stress-free", "the wurtzite phase's static permittivity along c": {"r²SCAN+rVV10": 2.91, "r²SCAN": 2.71, "PBEsol": 2.67, "LDA": 2.87, "HSE06": 2.53, "methods_agree_on_the_sign": "yes"}, "the wurtzite phase's e33, in C/m²": {"r²SCAN+rVV10": 0.57, "r²SCAN": 0.59, "PBEsol": 0.57, "LDA": 0.53, "HSE06": 0.57, "methods_agree_on_the_sign": "yes"}, "the wurtzite phase's d33 with its plane clamped, in pm/V": {"r²SCAN+rVV10": 7.04, "r²SCAN": 7.16, "PBEsol": 8.66, "LDA": 8.02, "HSE06": 7.44, "methods_agree_on_the_sign": "yes"}, "the wurtzite phase's thickness coupling kt², in %": {"r²SCAN+rVV10": 9.5, "r²SCAN": 10.1, "PBEsol": 11.1, "LDA": 9.9, "HSE06": 10.4, "methods_agree_on_the_sign": "yes"}, "the wurtzite phase's C33, in GPa": {"r²SCAN+rVV10": -73, "r²SCAN": -77, "PBEsol": -72, "LDA": -70, "HSE06": -76, "methods_agree_on_the_sign": "yes"}}, "r²SCAN+rVV10_structure_of_the_wurtzite_phase": {"cell_A": [[9.739, 0.0, 0.0], [0.0, 11.245, 0.0], [0.0, 0.0, 9.87]], "fractional_positions": {"Al": "0.9929 0.0068 0.0089; 0.1611 0.2588 0.0065; 0.0060 0.1637 0.2559; 0.1600 0.4175 0.2525; 0.9884 0.0046 0.5058; 0.1457 0.2577 0.5056; 0.0157 0.1586 0.7701; 0.1502 0.4210 0.7568; 0.9988 0.5058 0.0001; 0.0016 0.6774 0.2604; 0.1536 0.9235 0.2626; 0.9869 0.5014 0.5139; 0.1490 0.7563 0.5132; 0.9881 0.6656 0.7537; 0.1585 0.9245 0.7522; 0.3282 0.1798 0.2678; 0.4922 0.4078 0.2586; 0.5130 0.2496 0.5126; 0.3322 0.4990 0.0074; 0.4880 0.7545 0.0057; 0.5019 0.9259 0.2628; 0.5022 0.7523 0.5099; 0.4929 0.9180 0.7486; 0.8346 0.2568 0.0197; 0.6585 0.1595 0.2215; 0.6685 0.0019 0.5191; 0.8237 0.2490 0.4299; 0.6652 0.5086 0.0161; 0.8410 0.7562 0.0104; 0.8313 0.9250 0.2594; 0.6695 0.5039 0.4323; 0.8298 0.7537 0.5064; 0.6706 0.7212 0.7789; 0.8389 0.9199 0.7521", "Sc": "0.1527 0.7583 0.9922; 0.3260 0.0094 0.0096; 0.5023 0.2609 0.9834; 0.3284 0.0001 0.4857; 0.3288 0.1763 0.7311; 0.5175 0.4275 0.7296; 0.3219 0.6728 0.2494; 0.3195 0.4947 0.4923; 0.3220 0.6646 0.7444; 0.6675 0.0002 0.9748; 0.8460 0.4269 0.2269; 0.6622 0.6892 0.2432", "N": "0.9959 0.0061 0.1996; 0.1610 0.2522 0.1995; 0.9938 0.1653 0.4476; 0.1374 0.4130 0.4407; 0.9942 0.0097 0.6976; 0.1338 0.2615 0.6953; 0.9916 0.1751 0.9538; 0.1630 0.4208 0.9513; 0.0231 0.5217 0.1925; 0.1519 0.7680 0.2023; 0.9911 0.6688 0.4519; 0.1411 0.9152 0.4522; 0.0103 0.5141 0.6970; 0.1433 0.7634 0.7086; 0.9804 0.6622 0.9434; 0.1501 0.9361 0.9422; 0.3267 0.0101 0.2338; 0.4913 0.2501 0.2067; 0.3263 0.1904 0.4657; 0.5136 0.4143 0.4586; 0.3270 0.9908 0.6974; 0.5094 0.2586 0.7047; 0.3152 0.1802 0.9420; 0.5067 0.4424 0.9466; 0.3313 0.4860 0.2085; 0.4858 0.7722 0.1937; 0.3245 0.6828 0.4698; 0.5143 0.9119 0.4534; 0.3220 0.4858 0.6988; 0.5067 0.7487 0.7007; 0.3334 0.6616 0.9635; 0.4852 0.9072 0.9382; 0.6646 0.9925 0.1990; 0.8376 0.2411 0.2242; 0.6624 0.1609 0.4448; 0.8284 0.4175 0.4492; 0.6666 0.9782 0.7115; 0.6782 0.1746 0.0048; 0.8299 0.4223 0.0038; 0.6475 0.5056 0.2193; 0.8478 0.7643 0.1993; 0.6651 0.6687 0.4552; 0.8297 0.9193 0.4533; 0.8332 0.7545 0.6983; 0.6668 0.6776 0.9632; 0.8508 0.9113 0.9432"}}, "run_times": ["one phase's search with PET-MAD, and its r²SCAN+rVV10 relaxations in our DFT code, 2 runs (92 atoms): 1,113 to 2,559 s each on 8 vCPUs (Intel Xeon).", "r²SCAN+rVV10 relaxations and responses to fields and strains, for 1 phase, in our DFT code (92 atoms): 1,427 s on 16 vCPUs (Intel Xeon).", "the phases relaxed again in r²SCAN, in our DFT code, with steps from PET-MAD (92 atoms): 99 s on 8 vCPUs (AMD EPYC 9755).", "r²SCAN relaxations and responses to fields and strains, for 1 phase, in our DFT code (92 atoms): 610 s on 16 vCPUs (Intel Xeon 6975P-C).", "the phases relaxed again in PBEsol, in our DFT code, with steps from PET-MAD (92 atoms): 43 s on 8 vCPUs (AMD EPYC).", "PBEsol relaxations and responses to fields and strains, for 1 phase, in our DFT code (92 atoms): 970 s on 16 vCPUs (Intel Xeon).", "the phases relaxed again in LDA, in our DFT code, with steps from PET-MAD (92 atoms): 115 s on 8 vCPUs (Intel Xeon).", "LDA relaxations and responses to fields and strains, for 1 phase, in our DFT code (92 atoms): 275 s on 16 vCPUs (Intel Xeon).", "HSE06 relaxations and responses to fields and strains, for 1 phase, in our DFT code (92 atoms): 7,447 s on 16 vCPUs (Intel Xeon 6975P-C)."]}